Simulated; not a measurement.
{"formula": "V5W2Cr", "space_group": "I4/mmm", "property": "magnetic ground state among collinear orders", "method": {"name": "r²SCAN", "program": "dft", "known_error": "On metals of V to Ni other than oxides and halides in our tests, it told rightly whether a magnet has a net moment or is an antiferromagnet in 82 of 96, made strong magnets' net moments 14% too large on average, and gave moments to 13 of 22 that have no magnetic order. Its competing phases and elements may have used any of our builds. Put on one zero, their energies agreed within 0.13 meV per atom in nine of ten, but about one magnetic run in fifty ended in another state."}, "notes": ["The moments are spins alone, and a site's is that within a sphere whose radius is about 0.4 of its atom's shortest bond.", "A label such as V1 counts that element's sites, in the structure's order.", "The values with spin–orbit coupling rest on a further run, with no atom moved and the spins started along c. All the others leave it out.", "r²SCAN puts the magnetic metals Cr, Fe and Co too low in energy beside many of their compounds, so one that has been made can seem unstable, most of all where that element is among its competing phases.", "Plain r²SCAN's moments in the antiferromagnetic metals that we tested were about right where the measured ones are large, but 1 to 2 μB too high where those are about 2 μB or less. Plain r²SCAN also gives moments, small or large, to many metals that have no magnetic order."], "caution": "Some of these results are doubtful; see the notes after them.", "structure": {"cell": {"a": 6.03, "c": 6.046}, "sites": [["V", "2a", 0, 0, 0], ["V", "8f", 0.25, 0.25, 0.25], ["W", "4c", 0, 0.5, 0], ["Cr", "2b", 0, 0, 0.5]], "relaxed_in": "r²SCAN", "starting_structure": "a calculated one from the Alexandria database"}, "values": {"magnetic_order": "antiferromagnetic", "kind_of_order_is_decided_in_this_method": false, "net_moment_μB_per_formula_unit": 0.0, "site_moments_μB": {"V1": [0.43, -0.43], "W": [0.03, -0.03], "Cr": [1.43, -1.43]}, "with_spin_orbit": {"sizes_of_spin_moments_μB": {"V": {"from": 0.0, "to": 0.53}, "Cr": 1.41}}, "without_it_on_the_same_k_points": {"sizes_of_spin_moments_μB": {"V": {"from": 0.0, "to": 0.53}, "Cr": 1.42}}, "list_of_orders": [{"order": "the ground state's order (spins opposed in all of the Cr–Cr pairs at 5.23 Å)", "energy_meV_per_magnetic_atom": -5.0}, {"order": "parallel spins", "energy_meV_per_magnetic_atom": 0}, {"order": "no moments", "energy_meV_per_magnetic_atom": 51}]}, "ground_state": {"method": "r²SCAN", "program": "dft", "energy_above_hull_meV_per_atom": 44}, "notes_on_the_results": {"notes": ["By their coarse meshes of k-points, the list's energies can be several meV off.", "The magnetic order is undecided, since the lowest states are too close to rank with confidence. One of them has a net moment of 1.5 μB per formula unit, and the values are for another. Spins are opposed in all of the Cr–Cr pairs at 5.23 Å and in none at 6.03 Å. The spins form alternating (001) layers, 3.0 Å apart.", "This is the lowest state found from 24 collinear starts. The list's distances and energies, per Cr, are from rougher runs with fewer k-points, on the structure relaxed from parallel spins. With the two compared states relaxed and with the full k-points, this state lies 1.9 meV per Cr below parallel spins."]}}